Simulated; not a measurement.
{"formula": "LaMg", "space_group": "Pm-3m", "property": "relaxed structure and ground state", "method": {"name": "LDA", "program": "dft", "in_general": "The crystal is relaxed with density functional theory in a plane-wave PAW code, using LDA, the local density approximation, with spin. DFT starts from a learned potential's guess (PET-MAD or PET-OMat) where that lies near the starting structure, and from the starting structure too where the guess goes far. A few collinear magnetic orders are tried wherever a moment survives, and the relaxation keeps the starting symmetry unless such an order lowers it. All this is at 0 K, for perfectly ordered crystals, without zero-point energy, spin–orbit coupling, a Hubbard U or long-range dispersion forces.", "caveats": ["Its PAW files were made for PBE, and in tests two programs' LDA formation energies typically differed by 0.01 eV per atom, and by 0.02 in oxides."]}, "values": {"volume_Å3_per_atom": 28.76, "density_g_per_cm3": 4.71, "formation_energy_eV_per_atom": -0.079, "band_gap_eV": 0.0, "magnetic_order": "none"}, "structure": {"cell": {"a": 3.86}, "sites": [["La", "1a", 0, 0, 0], ["Mg", "1b", 0.5, 0.5, 0.5]], "relaxed_in": "LDA", "starting_structure": "a measured one from the Crystallography Open Database", "before_relaxation": {"space_group": "Pm-3m", "cell": {"a": 3.97}, "sites": [["La", "1a", 0, 0, 0], ["Mg", "1b", 0.5, 0.5, 0.5]]}}, "measured": ["Measured at an unlisted temperature: a = 3.970 Å (Iandelli and Palenzona, Journal of the Less-Common Metals 9, 1, 1965; COD 1523871). The relaxed volume is 8.1% smaller."], "notes_on_the_results": {"notes": ["Relaxed LaMg: space group Pm-3m, 2 atoms in the primitive cell, 28.76 Å³ per atom, 4.71 g/cm³", "Neighbours: La has 8 Mg at 3.34 Å and 6 La at 3.86 Å. Mg has 8 La at 3.34 Å [cube]. The shortest Mg–Mg distance is 3.86 Å.", "Formation energy: −0.079 eV per atom, from double hcp La (space group P6_3/mmc) and hcp Mg (space group P6_3/mmc).", "Magnetism: no moments. No lower state came from starting with parallel or opposed spins.", "Band gap (LDA): none, so it is a metal. The density of states at the Fermi level, averaged over about 0.1 eV, is 1.00 per eV per atom."]}, "run_times": {"this_calculation": ["LDA single point, 9 runs: from 3 s (2 atoms, 128 k-points, spin-polarised) to 6 s (4 atoms, 512 k-points, spin-polarised, light settings) on 4 vCPUs, summing to 32 s.", "LDA relaxation, 2 runs (2 atoms): 6 s (1,458 k-points, 4 steps) and 6 s (3,456 k-points, 2 steps) on 4 vCPUs (Intel Xeon).", "LDA single point with band energies (2 atoms, 686 k-points, bands at 140 k-points): 4 s on 4 vCPUs (Intel Xeon).", "Together these used 3.2 vCPU-minutes."]}}